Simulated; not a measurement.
{"formula": "Y2Cu2SnGe", "space_group": "P3m1", "property": "relaxed structure and formation energy", "method": {"name": "r²SCAN", "program": "dft", "known_error": "On alloys and other crystals with few anions or none in our tests, it missed measured formation enthalpies by 0.05 eV per atom and volumes by 1.5% on average. Its competing phases and elements may have used any of our builds. Put on one zero, their energies agreed within 0.13 meV per atom in nine of ten, but about one magnetic run in fifty ended in another state."}, "notes": ["A learned potential took the relaxation's first steps, and DFT finished it. No distortion of lower symmetry was looked for, except any that an order of spins or orbitals brings, so the crystal may be unstable against one.", "The values with spin–orbit coupling rest on a further run, with no atom moved. All the others leave it out.", "The hull is built from a list of measured and predicted phases of these elements, in the same method. Most of those were relaxed by a learned potential and then loosely by DFT, which in a few left the potential's cell as it was.", "In our tests the cohesive energies of 22 transition metals missed by 0.4 eV per atom on average, and a compound carries its elements' errors in proportion.", "The states at the Fermi level are averaged over about 0.1 eV.", "A label such as Y1 counts that element's sites, in the structure's order.", "The formation energy is relative to hcp Y (ferromagnetic in r²SCAN, unlike the real metal; the moments lower that metal by about 40 meV per Y atom), fcc Cu, grey Sn and diamond Ge.", "Our list of phases has no other structure of this formula, so none was compared.", "r²SCAN puts grey tin, the reference for Sn, about 0.1 eV per atom too far below white tin, the metal (against the real difference in Mehl et al., arXiv:2010.07168). So a metal's formation energy can be about 0.1 eV too high for each Sn atom, as our fit to measured intermetallics also finds, with a wide scatter. That changes its energy above the hull only where elemental Sn is a competing phase."], "structure": {"cell": {"a": 4.383, "c": 7.27}, "sites": [["Y", "1a", 0, 0, 0], ["Y", "1a", 0, 0, 0.4823], ["Cu", "1b", "1/3", "2/3", 0.1949], ["Cu", "1c", "2/3", "1/3", 0.6734], ["Sn", "1b", "1/3", "2/3", 0.762], ["Ge", "1c", "2/3", "1/3", 0.268]], "relaxed_in": "r²SCAN", "before_relaxation": {"source": "a calculated one from the Open Quantum Materials Database", "space_group": "P3m1", "cell": {"a": 4.42, "c": 7.236}, "sites": [["Y", "1a", 0, 0, 0], ["Y", "1a", 0, 0, 0.4831], ["Cu", "1b", "1/3", "2/3", 0.197], ["Cu", "1c", "2/3", "1/3", 0.6775], ["Sn", "1b", "1/3", "2/3", 0.7631], ["Ge", "1c", "2/3", "1/3", 0.2693]]}}, "values": {"formation_energy_eV_per_atom": -0.69, "energy_above_hull_meV_per_atom": 34, "cohesive_energy_eV_per_atom": 4.55, "band_gap_eV": 0.0, "states_at_fermi_level_per_eV_per_atom": 0.12, "unenhanced_sommerfeld_coefficient_mJ_per_K2_per_mol_of_atoms": 0.29, "density_g_per_cm3": 6.81, "volume_Å3_per_atom": 20.16, "magnetic_order": "none", "formation_energy_with_spin_orbit_eV_per_atom": -0.691, "band_gap_with_spin_orbit_eV": 0.0, "states_at_fermi_level_with_spin_orbit_per_eV_per_atom": 0.12, "dimensions_of_bonding": 3, "is_polar": true, "nearest_neighbours_Å": {"Cu–Ge": 2.59, "Cu–Sn": 2.61, "Y–Cu": 2.89}, "neighbours": {"Y1": "6 Cu (3 at 2.90 and 3 at 3.47 Å), 3 Sn at 3.07 Å, 3 Ge at 3.19 Å and 1 Y at 3.51 Å", "Y2": "6 Cu (3 at 2.89 and 3 at 3.28 Å), 3 Ge at 2.97 Å, 3 Sn at 3.25 Å and 1 Y at 3.51 Å", "Cu1": "3 Ge at 2.59 Å, 6 Y (3 at 2.90 and 3 at 3.28 Å) and 1 Sn at 3.15 Å", "Cu2": "3 Sn at 2.61 Å, 6 Y (3 at 2.89 and 3 at 3.47 Å) and 1 Ge at 2.95 Å", "Sn": "4 Cu (3 at 2.61 and 1 at 3.15 Å) and 6 Y (3 at 3.07 and 3 at 3.25 Å)", "Ge": "4 Cu (3 at 2.59 and 1 at 2.95 Å) and 6 Y (3 at 2.97 and 3 at 3.19 Å)"}, "lowest_mixture_of_other_formulas": [{"formula": "YCuGe", "space_group": "P6_3/mmc", "share_of_atoms": 0.5, "formation_energy_eV_per_atom": -0.766, "structure_is_by_analogy": true}, {"formula": "YCuSn", "space_group": "F-43m", "share_of_atoms": 0.5, "formation_energy_eV_per_atom": -0.681, "structure_is_from": "our own calculations"}], "energy_above_that_mixture_meV_per_atom": 34}, "notes_on_the_results": {"notes": ["No lower state came from starting with parallel spins.", "Its electrons could fill whole bands, but these overlap the next by at least 0.81 eV."]}, "run_times": {"relaxation_and_ground_state": ["The learned potential PET-MAD, first guess at the structure, which DFT may not use (6 atoms): 16 s on 4 vCPUs (AMD EPYC).", "r²SCAN single point, 5 runs (6 atoms): from 9 s (320 k-points, light settings) to 20 s (847 k-points) on 4 vCPUs (AMD EPYC), summing to 69 s.", "r²SCAN relaxation (6 atoms, 375 k-points, 7 steps): 30 s on 4 vCPUs (AMD EPYC).", "r²SCAN single point with band energies (6 atoms, 450 k-points, bands at 237 k-points): 34 s on 4 vCPUs (AMD EPYC).", "r²SCAN single point with density of states (6 atoms, 196 k-points, 1,568-point k-mesh for the density of states): 14 s on 4 vCPUs (AMD EPYC).", "r²SCAN+SOC single point with density of states (6 atoms, 196 k-points, 1,568-point k-mesh for the density of states): 21 s on 16 vCPUs (AMD EPYC).", "Together these used 16 vCPU-minutes."]}}